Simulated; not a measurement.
{"formula": "Ba2ZnWO6", "space_group": "Fm-3m", "property": "electronic permittivity and Born charges", "method": {"name": "HSE06 perturbation theory, with the ions held, on the structure from r²SCAN", "program": "dft", "known_error": "In our tests of HSE06 on 19 crystals without moments, the electronic permittivity was typically 2% from the measured one, and at worst 35% too low."}, "notes": ["The indices and the reflectance, at normal incidence, hold well below the gap and above the vibrations, and the polarisability is by Clausius and Mossotti's relation.", "Tensors have x along a and y in the plane of a and b, and a Born tensor is that of the atom at its site's listed position, with a row for each direction of the field.", "The structure's stability wasn't tested in HSE06.", "The values leave out spin–orbit coupling.", "The remaining notes are on the crystal's structure and ground state.", "In a wide-gap oxide of Ti, V, Nb, Ta, Mo or W, the gap in r²SCAN is typically 0 to 15% below the measured edge of absorption, by our tests."], "structure": {"cell": {"a": 8.126}, "sites": [["Ba", "8c", 0.25, 0.25, 0.25], ["Zn", "4a", 0, 0, 0], ["W", "4b", 0.5, 0.5, 0.5], ["O", "24e", 0.2627, 0, 0]], "relaxed_in": "r²SCAN", "starting_structure": "a calculated one from the Materials Project"}, "values": {"electronic_permittivity": 4.33, "refractive_index": 2.08, "principal_refractive_indices": [2.081, 2.081, 2.081], "birefringence": 0.0, "reflectance_below_the_gap": 0.123, "electronic_polarisability_Å3_per_formula_unit": 16.9, "electronic_permittivity_tensor": [[4.33, 0, 0], [0, 4.33, 0], [0, 0, 4.33]], "born_charges_e": [{"site": "Ba", "mean": 2.8}, {"site": "Zn", "mean": 3.24}, {"site": "W", "mean": 7.08}, {"site": "O", "mean": -2.65, "tensor": [[-4.17, 0, 0], [0, -1.9, 0], [0, 0, -1.9]]}]}, "ground_state": {"method": "r²SCAN", "program": "dft", "energy_above_hull_meV_per_atom": 0, "magnetic_order": "none"}, "run_times": {"this_property": ["HSE06 single point (10 atoms, 16 k-points): 6 s on 16 vCPUs (AMD EPYC).", "HSE06 DFPT permittivity and Born charges with their ground state (10 atoms, 16 k-points, 32-point k-mesh for the field's response in a reduced basis, 3×3×3 k-mesh for the exact exchange in that response): 7.4 min on 16 vCPUs (AMD EPYC).", "Together these used 2.0 vCPU-hours."]}}